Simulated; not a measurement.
{"formula": "PrBi2O4Br", "space_group": "P4/mmm", "property": "large polarons", "method": {"name": "r²SCAN, by Fröhlich's model and Feynman's solution of it, from the band masses, the Born charges and the vibrations at Γ", "program": "our DFT code", "known_error": "In our tests on six simple semiconductors and halides, the electrons' coupling lay within 20% of the value that follows from measurements in five (listed by Devreese, arXiv:cond-mat/0004497) and was half of it in CuCl (whose measured phonon we took from memory), and holes, edges of d or f bands and compounds of Pb, Bi or Po weren't tested; none of those tests used our PAW files with 4f in the core."}, "notes": ["Spin–orbit coupling is left out. Where an edge is made of the levels of Bi or Br, other than s levels, it can change that carrier's mass severalfold, and the other values change with the mass.", "With 4f held in the core, the band edges are those of the other electrons, and the real crystal may have a 4f level between them.", "Masses are in electron masses, at the polar phonons' energy from each band edge, and α is the Fröhlich coupling. The model leaves out short-range forces, which can trap a carrier whatever its α.", "The remaining notes are on the crystal's structure and ground state.", "Pr is calculated as trivalent, with its 4f electrons held in the core, so their moment and levels are left out. Its PAW file is pslibrary's, regenerated with an added f projector that was set by agreement with VASP.", "Pr's filled 4f level can really lie above the anions' bands, and narrow the gap greatly.", "The gap in r²SCAN is typically 20 to 30% too narrow, by our tests.", "With spin–orbit coupling a gap in r²SCAN is usually too narrow, so it needn't be nearer the real one than the gap without.", "The ground state's values with spin–orbit coupling are our DFT code's without it, plus the changes that VASP finds in r²SCAN, since our DFT code can't add it with our PAW files that hold 4f electrons in the core."], "caution": "The crystal's structure or ground state is in some doubt; see the notes after the results.", "structure": {"cell": {"a": 3.96, "c": 9.371}, "sites": [["Pr", "1a", 0, 0, 0], ["Bi", "2h", 0.5, 0.5, 0.2731], ["O", "4i", 0, 0.5, 0.1592], ["Br", "1b", 0, 0, 0.5]], "relaxed_in": "r²SCAN", "starting_structure": "a measured one from the Crystallography Open Database"}, "values": {"electron_frohlich_coupling": 1.53, "electron_polaron_binding_meV": 64, "electron_polaron_mass_m_e": 0.38, "hole_frohlich_coupling": 3.08, "hole_polaron_binding_meV": 134, "hole_polaron_mass_m_e": 2.3, "mean_longitudinal_polar_phonon_meV": 42}, "ground_state": {"method": "r²SCAN", "program": "our DFT code", "energy_above_hull_meV_per_atom": 0, "magnetic_order_without_4f_moments": "none"}, "notes_on_the_results": {"notes": ["ε∞ is 5.48 and ε₀ is 30.6, and 1/ε∞ − 1/ε₀, as a mean over directions, is 0.148. The longitudinal polar modes that screen most lie between 12 and 64 meV. One mean stands for them only roughly.", "Electrons, at Γ: the conductivity mass is 0.28, and α uses ⟨√m⟩² = 0.29. Summed over the polar modes, α is 1.53, and with a mean phonon of 41 meV the length √(ħ/2mω) is 17.9 Å. The polaron is bound by 64.3 meV, and its mass is 0.38.", "Holes, at R: the conductivity mass is 1.1, and α uses ⟨√m⟩² = 1.2. Summed over the polar modes, α is 3.08, and with a mean phonon of 42 meV the length √(ħ/2mω) is 8.8 Å. The polaron is bound by 134 meV, and its mass is 2.3. With the band's anisotropy, the coupling adds to the polaron's mass, to first order, as α = 3.56 would in a round band. By direction and band, the masses run from about 0.55 to 2.8 or more, so one mass stands for them only roughly.", "Each band within 0.12 eV of an edge is calculated out to 0.4 Å⁻¹ from it, and interpolated smoothly between the calculated directions. The conductivity mass is from the carriers' mean squared speed in those bands, by Boltzmann's weights. Their kT is set to two fifths of the phonons' energy, so that a parabolic band's current would be carried at that energy.", "For the coupling and the range of masses, a band is taken as a parabola in each direction, which understates α and the polaron's mass where it flattens further out. Where it doesn't reach the phonons' energy, the parabola is fitted where it comes nearest to that, and is rough. In the coupling, a split-off band counts by its Boltzmann factor at 300 K, or is left out if it's over 0.04 eV away and flat in some direction. A polaron's mass is the conductivity mass times the factor that Feynman's whole solution gives for the ellipsoid that best fits its band.", "The remaining notes are on the crystal's structure and ground state.", "The ground state's band edges weren't searched for again with spin–orbit coupling, so its gap with that may be too wide."]}, "run_times": {"this_property": ["Our DFT code, r²SCAN DFPT Γ-point phonons, permittivity and Born charges with their ground state (8 atoms, 100 k-points, 400-point k-mesh for the field's response in a reduced basis, 1,176-point k-mesh for the sum of the electric susceptibility): 1.9 min on 16 vCPUs (AMD EPYC).", "Our DFT code, r²SCAN single point with band energies, 3 runs (8 atoms, 64 k-points): from 7 s (bands at 7 k-points) to 9 s (bands at 56 k-points) on 4 vCPUs (AMD EPYC), summing to 25 s.", "Our DFT code, r²SCAN single point with band energies (8 atoms, 64 k-points, bands at 169 k-points): 5 s on 16 vCPUs (Intel Xeon).", "Together these used 33 vCPU-minutes."]}}